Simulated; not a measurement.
{"formula": "ZnS", "space_group": "P6_3mc", "property": "the elastic constants, and the bulk, shear and Young's moduli, in a hybrid", "method": {"name": "small strains in a hybrid, starting from the crystal as relaxed in PBE0", "program": "dft", "run_in": "PBE0", "as_run": ["The DFT code strained the relaxed crystal in PBE0. Its stresses are corrected for a coarse k-mesh by runs of r²SCAN."], "in_general": "The crystal is strained slightly along each independent direction, in the hybrid that relaxed it and its own magnetic order. Each cell's atoms are relaxed on a coarse k-mesh, and r²SCAN's change of stress on a fine one corrects for that, except in a magnetic or correlated insulator, or where a strain nearly closes r²SCAN's gap. The moduli are Hill's means at 0 K. The DFT code relaxes the crystal and each strained cell's atoms, and gives the stresses. Our own scripts combine them and fit the constants."}, "notes": ["The DFT code strained the relaxed crystal in PBE0. Its stresses are corrected for a coarse k-mesh by runs of r²SCAN."], "values": {"bulk_modulus_in_GPa": 76, "shear_modulus_in_GPa": 34, "Young's_modulus_in_GPa": 90}, "structure": {"cell": {"a": 3.831, "c": 6.271}, "sites": [["Zn", "2b", "1/3", "2/3", 0], ["S", "2b", "1/3", "2/3", 0.3748]], "relaxed_in": "PBE0", "starting_structure": "a measured one from the Crystallography Open Database"}, "notes_on_the_results": {"notes": ["Elastic constants in GPa (atoms relaxed under strains of about 1%, x along a and y in the plane of a and b): C₁₁ = 124, C₁₂ = 56.4, C₁₃ = 44.1, C₃₃ = 145, C₄₄ = 29.3.", "A polycrystal, by Hill's mean: bulk modulus 75.7 GPa, shear modulus 34.4 GPa, Young's modulus 89.6 GPa, Poisson's ratio 0.30.", "Held at the hybrid's lattice and not its own, and with its atoms relaxed, r²SCAN gives a bulk modulus of 72.6 GPa and a shear modulus of 35.2 GPa."]}, "run_times": {"this_calculation": ["r²SCAN relaxation in a fixed cell for the elastic constants, 5 runs (4 atoms, 320 k-points): from 3 s (1 step) to 20 s (3 steps) on 4 vCPUs (AMD EPYC), summing to 59 s.", "PBE0 relaxation in a fixed cell for the elastic constants, 4 runs (4 atoms, 75 k-points): from 5 s (1 step) to 21 s (2 steps) on 16 vCPUs, summing to 57 s.", "r²SCAN single point for the elastic constants, 8 runs (4 atoms): from 1 s (75 k-points) to 5 s (320 k-points) on 4 vCPUs (AMD EPYC), summing to 20 s.", "Together these used 20 vCPU-minutes."]}}